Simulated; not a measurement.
{"formula": "FeTiO4", "space_group": "I-4m2", "property": "electric field gradients and quadrupole couplings", "method": {"name": "r²SCAN+U (U = 2.5 eV on Fe and 1.4 eV on Ti)", "program": "dft", "known_error": "In our tests on 74 crystals, none a known magnet or with a U, 83 quadrupole couplings lay typically 10% from the measured ones, but small ones can be far off, and in four salts with nearly degenerate d orbitals Fe's Mössbauer splittings were mostly 1.6 to 3 times too large."}, "notes": ["The gradients are for atoms at rest. Vzz is the tensor's principal value of largest size. A coupling is the size of eQVzz/h, for the isotope's tabulated quadrupole moment Q (Stone, IAEA, INDC(NDS)-0833, 2021). A site's number counts its element's sites in the structure's order.", "The remaining notes are on the crystal's structure and ground state.", "r²SCAN+U can choose the wrong magnetic order, or give one to a crystal that really has none."], "caution": "Some of these results are doubtful; see the notes after them.", "values": {"sites": {"Fe": {"Vzz_1e21_V_per_m2": 1.79, "asymmetry": 0.81}, "Ti": {"Vzz_1e21_V_per_m2": 1.01, "asymmetry": 0.92, "isotope": "49Ti", "quadrupole_coupling_size_MHz": 6.02, "highest_NQR_line_MHz": 1.17}, "O1": {"Vzz_1e21_V_per_m2": 6.71, "asymmetry": 0.82, "isotope": "17O", "quadrupole_coupling_size_MHz": 4.16, "highest_NQR_line_MHz": 1.13}, "O2": {"Vzz_1e21_V_per_m2": 11.4, "asymmetry": 0.32, "isotope": "17O", "quadrupole_coupling_size_MHz": 7.07, "highest_NQR_line_MHz": 2.08}}}, "structure": {"cell": {"a": 3.788, "c": 9.371}, "sites": [["Fe", "2a", 0, 0, 0], ["Ti", "2c", 0, 0.5, 0.25], ["O", "4e", 0, 0, 0.2049], ["O", "4f", 0, 0.5, 0.0392]], "relaxed_in": "r²SCAN+U (U = 2.5 eV on Fe and 1.4 eV on Ti)", "starting_structure": "a calculated one from the Alexandria database"}, "ground_state": {"method": "r²SCAN+U", "program": "dft", "energy_above_hull_meV_per_atom": 131, "magnetic_order": "ferromagnetic", "kind_of_order_is_decided_in_this_method": false}, "notes_on_the_results": {"notes": ["At Fe, O1 and O2, a coarser mesh of k-points may change the gradient by up to a quarter, or by 0.04 × 10²¹ V/m² where it is small.", "The gradients are those of the magnetic state, whose order, uneven filling of the orbitals or slight distortion can give a site a gradient or an asymmetry that the structure's symmetry forbids. Where it makes a site's atoms differ, the largest is given. Vzz runs from +0.90 to +1.01 at Ti, from −0.84 to +1.79 at Fe, from −6.19 to +6.71 at O1 and from +9.6 to +11.4 at O2. An NQR line leaves out the hyperfine field of that order, which would split it.", "Where the asymmetry is near 1, Vzz's sign and axis say little.", "The remaining notes are on the crystal's structure and ground state.", "The magnetic order is undecided, since the lowest states are too close to rank with confidence.", "A distortion to a lower symmetry shifts atoms by up to 0.06 Å, which is averaged out in the structure that is given.", "The electrons with a U may settle in several states, and this is the lowest that a search found in this cell.", "The crystal comes out as a metal with its U, which suits insulators: a U favours moments, and an order of charges or orbitals that would open a gap can be missed."]}, "run_times": {"this_property": ["r²SCAN+U single point with electric field gradients, 2 runs (24 atoms, spin-polarised): 2.4 min (400 k-points) and 4.7 min (800 k-points) on 16 vCPUs (AMD EPYC)."]}}